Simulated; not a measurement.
{"material": "amorphous SiO₂/largely crystalline HfO₂ with an oxide layer of 75% Ga and 25% La", "family": "dipole layers between amorphous silica and largely crystalline hafnia", "design": {"dopant": "Ga", "codopant": "La", "share": 25}, "added_cations_1e14_per_cm2": {"Ga": 5.44, "La": 1.81}, "method": "Learned potentials made this structure. NEP89 quenched the two films, and PET-MAD relaxed them, and then, with every mass set to 25 u, melted the middle of the stack at 5000 K, held it at 3200 K for 4.5 ps, cooled it to 1400 K in 9 ps and then to 100 K, and relaxed it. r²SCAN at 500 eV (PAW, Γ point, dipole correction) then relaxed it for up to 12 steps, towards 0.12 eV/Å. Atoms tagged 0 stayed where the potentials put them, and those tagged 2 moved as one body. The undoped stacks' and crystalline oxides' values were calculated beforehand in the DFT code, with the same PAW files. A threshold shift is the vacuum step of a blank, which is the same stack with a layer of HfO₂, less this stack's.", "check_against_measurements": "This method missed its check: for six elements, differences between mean shifts were 0.32 V off, where 0.25 was allowed and predicting no change gives 0.44. That supports a large change's direction, and not its size. The other quantities are unchecked. No measured shift was compared for Ga.", "limits": "There is no silicon channel, gate metal or fixed charge, and the layer was put at the interface by hand. The potentials have no explicit long-range electrostatics. PET-MAD's energies favour large dipoles more than r²SCAN's do, so it probably exaggerates differences between layers. The slab's free faces can set its gap. The melt's height is fixed by an assumed volume for each oxide, which the added thickness mostly repeats.", "note": "This is one small glass. Its step scatters from glass to glass by 0.6 to 1.2 V, depending on the layer, so only the mean of many is a prediction. A state's shares are as the DFT code divides it among the atoms, and another division would give other shares.", "zero_of_the_shifts": "The blank only adds HfO₂ to HfO₂, which should shift nothing, yet its vacuum step lies 0.26 ± 0.05 V from that of the stack with no layer, for an unknown cause. So the zero of these shifts is unsure by about that much, and those from the blank were mostly more negative than the measured ones. This layer's mean shift is negative from the blank and positive from the stack with no layer, so the calculation doesn't show which way it moves a threshold.", "threshold_shift_of_all_cells_V": {"mean": -0.151, "standard_error": 0.07, "cells": 128, "mean_from_the_stack_with_no_layer": 0.114}, "r2SCAN": {"vacuum_step_hafnia_less_silica_eV": -0.831, "slab_gap_eV": 4.08, "highest_filled_state_shares": {"O": 0.94, "Si": 0.0, "Hf": 0.06, "Ga": 0.0, "La": 0.0}, "lowest_empty_state_shares": {"O": 0.62, "Si": 0.11, "Hf": 0.02, "Ga": 0.19, "La": 0.06}, "threshold_shift_V": 0.063, "largest_force_left_eV_per_angstrom": 0.098, "dopants": {"Ga": {"effective_coordination_number": 4.03, "oxygen_bond_angstrom": 1.86, "share_of_its_oxygens_on_Si": 0.58, "share_of_its_oxygens_on_Hf": 0.42}, "La": {"effective_coordination_number": 3.03, "oxygen_bond_angstrom": 2.243, "share_of_its_oxygens_on_Si": 0.5, "share_of_its_oxygens_on_Hf": 0.5}}, "Si_O_Si_bridges": 37, "oxygens_on_one_Si": 22, "O_O_bonds": 0}, "structure_from_the_learned_potentials": {"cell_angstrom": [10.5, 10.5, 29.0], "elements": "O Si Si O O Si Si O O Si O O O O O O Si Si O O O O O Si O O O O O Si O O Si Si Si O O O O O Si O Si O O Si O Si O O O O O O Si Si Si O Si O Si O O O O O Si Si Si O O O O O Hf O O O O O Hf O Hf O Hf O O O O Hf O O O O O Hf O Hf Hf O Hf O O Hf Hf O O O O Hf O O Hf O O Hf Hf O Hf Hf O Hf Hf O O O Hf O O O O Hf O Hf O O Hf Hf O O O O O O Ga La O Ga O O O Ga O O O Ga O O La O O Ga O Ga", "tags": "10001001011011011111001100001111101001110010110010011001110010110010011122221221212122121122222112222121121211221221121211111121211221122211111111111111111111111111", "positions_angstrom": [[2.502, 4.199, 10.198], [0.858, 0.258, 6.604], [0.683, 7.931, 6.256], [0.767, 7.976, 7.886], [8.054, 1.78, 11.298], [5.648, 7.048, 6.511], [1.409, 3.101, 6.669], [4.84, 6.473, 12.948], [6.904, 7.275, 5.458], [6.592, 1.548, 11.96], [2.934, 1.409, 9.953], [8.52, 2.298, 8.131], [5.424, 1.258, 15.946], [6.287, 10.442, 11.915], [2.857, 6.079, 7.976], [6.441, 1.992, 13.53], [1.556, 8.597, 15.206], [5.156, 2.19, 14.629], [0.685, 5.803, 9.358], [2.09, 9.237, 10.078], [10.346, 3.455, 6.411], [1.143, 9.414, 5.722], [1.358, 4.404, 15.546], [2.503, 0.124, 10.863], [4.306, 6.373, 5.855], [8.108, 4.556, 6.91], [7.948, 8.412, 7.543], [8.141, 2.042, 5.658], [9.654, 6.622, 11.3], [5.43, 3.77, 10.009], [9.394, 4.141, 10.587], [3.896, 1.426, 13.935], [4.487, 6.582, 11.344], [8.178, 8.204, 5.922], [6.288, 9.064, 11.023], [1.36, 10.481, 8.127], [1.685, 6.778, 5.728], [3.743, 10.203, 11.749], [6.474, 9.603, 9.519], [1.222, 0.674, 11.703], [8.206, 0.493, 6.212], [6.148, 6.028, 7.659], [5.286, 7.234, 14.382], [6.993, 0.261, 7.307], [3.011, 6.567, 10.667], [0.052, 0.891, 15.953], [1.627, 2.932, 8.256], [8.802, 3.104, 6.735], [9.985, 9.25, 9.751], [5.395, 8.51, 7.24], [6.852, 3.969, 9.161], [9.625, 9.218, 12.781], [5.275, 5.235, 10.741], [9.749, 0.4, 6.726], [2.838, 5.842, 6.382], [2.829, 2.864, 9.333], [9.746, 5.624, 10.035], [6.926, 6.915, 14.591], [6.639, 9.308, 7.975], [1.596, 1.596, 6.036], [1.749, 3.272, 16.586], [2.412, 4.269, 6.096], [5.059, 8.019, 10.921], [5.639, 2.598, 11.098], [9.667, 7.594, 5.733], [8.064, 9.692, 5.217], [2.29, 5.678, 9.501], [0.899, 9.18, 8.977], [7.376, 5.182, 8.227], [8.491, 6.012, 9.048], [0.822, 3.483, 17.959], [4.366, 3.292, 8.891], [4.58, 6.55, 21.972], [4.25, 8.3, 23.782], [3.102, 10.05, 23.357], [7.059, 4.8, 23.736], [9.916, 1.287, 14.501], [9.503, 8.303, 23.78], [7.102, 10.054, 21.777], [1.423, 1.728, 16.159], [0.438, 1.3, 22.25], [9.41, 5.215, 13.822], [5.695, 4.799, 22.258], [8.3, 1.518, 19.675], [3.105, 3.05, 23.354], [1.807, 4.806, 23.733], [3.146, 4.643, 19.94], [7.108, 6.544, 21.775], [5.97, 4.819, 20.209], [7.104, 10.159, 19.685], [4.578, 3.05, 21.963], [4.576, 10.053, 21.972], [9.829, 6.554, 21.967], [1.805, 1.3, 23.722], [9.502, 4.806, 23.783], [2.303, 10.003, 19.544], [8.95, 9.608, 19.252], [8.358, 6.55, 23.36], [5.693, 1.302, 22.261], [9.5, 1.296, 23.778], [8.356, 3.051, 23.365], [5.741, 1.292, 20.091], [1.852, 3.054, 21.77], [2.004, 3.122, 19.71], [4.838, 4.782, 16.886], [7.108, 3.051, 21.778], [3.141, 1.507, 19.348], [9.828, 3.054, 21.974], [8.319, 4.39, 19.199], [0.381, 10.499, 13.311], [9.822, 10.05, 21.962], [7.061, 8.3, 23.728], [9.974, 5.093, 18.414], [1.852, 10.047, 21.769], [1.857, 6.55, 21.77], [6.959, 3.037, 19.664], [7.066, 6.369, 19.581], [4.247, 1.305, 23.782], [4.213, 8.062, 17.446], [3.104, 6.549, 23.358], [2.706, 8.502, 16.271], [4.758, 1.361, 17.966], [2.284, 6.429, 19.634], [3.754, 6.14, 18.003], [0.586, 4.834, 20.14], [6.518, 0.301, 17.92], [0.443, 4.804, 22.255], [4.555, 6.515, 15.625], [1.809, 8.302, 23.727], [3.291, 3.281, 17.135], [0.81, 8.286, 20.134], [8.356, 10.05, 23.358], [7.058, 1.304, 23.737], [10.18, 8.286, 18.322], [6.278, 8.244, 19.944], [4.249, 4.796, 23.777], [0.442, 8.304, 22.252], [5.69, 8.302, 22.258], [8.788, 8.319, 16.733], [3.864, 10.055, 18.048], [8.959, 6.823, 19.125], [6.059, 8.423, 16.792], [0.657, 1.341, 20.101], [0.908, 6.593, 18.099], [8.51, 2.732, 9.849], [7.251, 10.066, 15.904], [0.866, 9.997, 18.184], [9.839, 0.786, 18.927], [0.786, 7.263, 14.875], [9.426, 1.009, 17.088], [5.06, 8.852, 14.185], [7.695, 6.852, 16.402], [6.542, 5.926, 17.585], [5.748, 3.223, 18.026], [0.442, 9.816, 15.529], [9.295, 8.447, 11.192], [7.499, 8.102, 11.488], [3.304, 8.178, 19.458], [7.836, 5.674, 12.672], [2.123, 9.394, 13.845], [9.236, 5.608, 16.539], [3.874, 10.129, 13.534], [5.137, 3.743, 15.101], [0.043, 5.623, 15.161]]}, "structure_after_r2SCAN": {"cell_angstrom": [10.5, 10.5, 29.0], "elements": "O Si Si O O Si Si O O Si O O O O O O Si Si O O O O O Si O O O O O Si O O Si Si Si O O O O O Si O Si O O Si O Si O O O O O O Si Si Si O Si O Si O O O O O Si Si Si O O O O O Hf O O O O O Hf O Hf O Hf O O O O Hf O O O O O Hf O Hf Hf O Hf O O Hf Hf O O O O Hf O O Hf O O Hf Hf O Hf Hf O Hf Hf O O O Hf O O O O Hf O Hf O O Hf Hf O O O O O O Ga La O Ga O O O Ga O O O Ga O O La O O Ga O Ga", "tags": "10001001011011011111001100001111101001110010110010011001110010110010011122221221212122121122222112222121121211221221121211111121211221122211111111111111111111111111", "positions_angstrom": [[2.518, 4.189, 10.189], [0.858, 0.258, 6.604], [0.683, 7.931, 6.256], [0.767, 7.976, 7.886], [7.989, 1.825, 11.328], [5.648, 7.048, 6.511], [1.409, 3.101, 6.669], [4.772, 6.423, 12.929], [6.904, 7.275, 5.458], [6.52, 1.553, 11.966], [2.956, 1.399, 9.928], [8.52, 2.298, 8.131], [5.313, 1.227, 15.949], [6.275, 10.437, 11.908], [2.857, 6.079, 7.976], [6.293, 1.96, 13.535], [1.439, 8.572, 15.149], [5.002, 2.14, 14.633], [0.677, 5.77, 9.345], [2.091, 9.229, 10.071], [10.346, 3.455, 6.411], [1.143, 9.414, 5.722], [1.226, 4.42, 15.564], [2.502, 0.123, 10.846], [4.306, 6.373, 5.855], [8.108, 4.556, 6.91], [7.948, 8.412, 7.543], [8.141, 2.042, 5.658], [9.659, 6.625, 11.29], [5.414, 3.774, 9.982], [9.376, 4.137, 10.58], [3.752, 1.351, 13.96], [4.457, 6.57, 11.329], [8.178, 8.204, 5.922], [6.271, 9.06, 11.022], [1.36, 10.481, 8.127], [1.685, 6.778, 5.728], [3.738, 10.203, 11.739], [6.458, 9.595, 9.515], [1.215, 0.685, 11.663], [8.206, 0.493, 6.212], [6.148, 6.028, 7.659], [5.195, 7.185, 14.367], [6.993, 0.261, 7.307], [2.982, 6.566, 10.656], [-0.073, 0.887, 15.896], [1.627, 2.932, 8.256], [8.802, 3.104, 6.735], [9.978, 9.257, 9.732], [5.395, 8.51, 7.24], [6.852, 3.969, 9.161], [9.594, 9.267, 12.733], [5.256, 5.245, 10.695], [9.749, 0.4, 6.726], [2.838, 5.842, 6.382], [2.839, 2.856, 9.321], [9.741, 5.616, 10.037], [6.826, 6.867, 14.574], [6.639, 9.308, 7.975], [1.596, 1.596, 6.036], [1.582, 3.271, 16.595], [2.412, 4.269, 6.096], [5.05, 8.004, 10.929], [5.581, 2.609, 11.087], [9.667, 7.594, 5.733], [8.064, 9.692, 5.217], [2.279, 5.666, 9.493], [0.899, 9.18, 8.977], [7.376, 5.182, 8.227], [8.487, 6.012, 9.048], [0.63, 3.45, 17.95], [4.367, 3.289, 8.849], [4.454, 6.54, 21.949], [4.124, 8.289, 23.76], [2.975, 10.04, 23.334], [6.932, 4.79, 23.714], [9.794, 1.287, 14.448], [9.377, 8.292, 23.757], [6.975, 10.043, 21.754], [1.28, 1.738, 16.127], [0.311, 1.29, 22.228], [9.338, 5.131, 13.795], [5.568, 4.789, 22.236], [8.17, 1.526, 19.603], [2.978, 3.039, 23.332], [1.68, 4.795, 23.71], [3.009, 4.628, 19.907], [6.981, 6.534, 21.752], [5.819, 4.812, 20.186], [7.002, 10.149, 19.678], [4.451, 3.04, 21.941], [4.45, 10.042, 21.95], [9.702, 6.543, 21.944], [1.679, 1.29, 23.7], [9.376, 4.795, 23.76], [2.162, 9.985, 19.519], [8.837, 9.614, 19.217], [8.231, 6.54, 23.337], [5.566, 1.292, 22.239], [9.374, 1.286, 23.756], [8.23, 3.041, 23.342], [5.63, 1.279, 20.064], [1.726, 3.044, 21.748], [1.875, 3.107, 19.681], [4.679, 4.744, 16.888], [6.981, 3.04, 21.756], [3.023, 1.475, 19.368], [9.702, 3.044, 21.952], [8.185, 4.412, 19.235], [0.341, 10.542, 13.272], [9.696, 10.04, 21.939], [6.935, 8.29, 23.706], [9.825, 5.096, 18.405], [1.726, 10.037, 21.747], [1.73, 6.539, 21.748], [6.827, 3.047, 19.646], [6.929, 6.361, 19.575], [4.12, 1.294, 23.76], [4.088, 8.043, 17.417], [2.978, 6.539, 23.335], [2.598, 8.453, 16.203], [4.636, 1.313, 17.989], [2.146, 6.414, 19.608], [3.585, 6.129, 17.96], [0.463, 4.835, 20.113], [6.364, 0.216, 17.911], [0.317, 4.794, 22.233], [4.444, 6.463, 15.593], [1.683, 8.292, 23.704], [3.106, 3.281, 17.191], [0.679, 8.282, 20.1], [8.229, 10.039, 23.336], [6.932, 1.294, 23.715], [10.054, 8.28, 18.289], [6.149, 8.243, 19.927], [4.122, 4.786, 23.755], [0.315, 8.293, 22.229], [5.564, 8.291, 22.236], [8.674, 8.316, 16.69], [3.706, 10.03, 17.995], [8.813, 6.839, 19.091], [5.954, 8.36, 16.752], [0.525, 1.324, 20.073], [0.764, 6.585, 18.07], [8.494, 2.724, 9.859], [7.147, 10.071, 15.895], [0.75, 9.986, 18.138], [9.717, 0.79, 18.877], [0.61, 7.266, 14.856], [9.291, 0.964, 17.027], [4.976, 8.798, 14.155], [7.53, 6.867, 16.416], [6.398, 5.896, 17.59], [5.617, 3.189, 17.999], [0.369, 9.834, 15.457], [9.287, 8.442, 11.167], [7.489, 8.1, 11.47], [3.177, 8.164, 19.432], [7.786, 5.686, 12.667], [2.024, 9.323, 13.771], [9.076, 5.6, 16.533], [3.776, 10.064, 13.526], [4.927, 3.686, 15.107], [-0.104, 5.619, 15.172]]}, "run_times": ["melt and quench of 2 cells with the learned potential PET-MAD, 64 runs (164 atoms): 2,254 to 5,695 s each on 4 vCPUs (AMD EPYC, Intel Xeon).", "r²SCAN relaxation, 128 runs (164 atoms): 129 to 1,368 s each on 16 vCPUs (AMD EPYC, Intel Xeon).", "HSE06 single point, 4 runs (164 atoms): 398 to 776 s each on 16 vCPUs (AMD EPYC)."]}